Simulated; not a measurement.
{"capacitor": "A film of wurtzite Al₀.₆₇Sc₀.₃₃N (0001), 8 cation planes thick, at the polar bulk's lattice, between Mo(110) electrodes, with Pt in place of the metal of the electrode's first plane at the top face", "model": "It's a periodic stack at 0 K, which starts as one domain with abrupt, coherent interfaces, though the search may move their outermost anions. One slab of the electrode joins the film's top to the next image's bottom, which shorts the capacitor. The cell's area is 82.9 Å², each plane has 9 of the film's cations, and the electrodes are strained onto it. The alloy is one ordered arrangement, with the same composition in every layer, and its rarer cations in zigzag chains of neighbours across the film, so its gap can differ from a random alloy's. Unless a change is named, the film starts stoichiometric, in whole bilayers. Polarisation is counted from the flat, layered form's, so it points to the metal-polar face.", "method": "Plane-wave PAW DFT in VASP 6.6.1 at 520 eV, with 3 irreducible k-points, Gaussian smearing of 0.15 eV and no spin. For each face the learned potential PET-MAD proposed structures, from a basin-hopping search of the registry and the outermost atoms' places, at one orientation of the electrode. Where it found several low ones, they were ranked by three DFT steps each, in a film of 6 cation planes whose middle was held as in the bulk. The whole stack's atoms and its third cell vector were then relaxed in r²SCAN+rVV10, with PET-MAD proposing the steps. Every other method is a single point on that structure. A barrier is the distance from the Fermi level to the film's band edge, extrapolated to its outermost cations along the straight line of the electrostatic potential at its middle's atoms, whose slope is the field. In a polar (001) fluorite that line is fitted with a tail from each face, which falls to 31% a plane, so its field is the one that the middle would have without the faces' distortions. r²SCAN+rVV10's edges are those of a crystal that repeats the film's middle, on a Γ-centred mesh and without spin–orbit coupling. Each other method's edges are those, moved by its difference from r²SCAN+rVV10 in the bulk. r²SCAN+rVV10, PBEsol, LDA and RPBE, whose gaps are too small, are each self-consistent in the whole stack, as is TASK, whose gap is wider. The values with HSE06's edges keep r²SCAN+rVV10's potential and Fermi level in the stack. The polarisation is the Berry phase of the crystal that repeats the middle, and the displacement field adds the electrons' response to the film's field, by PBEsol's optical permittivity. A layer's offset is null where it lacks a fifth or more of the bulk's anions. A contact is a pair within 1.2 times the sum of its covalent radii, and isn't a bond where anions lie between two metals.", "known_errors": "These ideal interfaces miss our marks against measured ones, which are rough, oxidised and full of defects. Our 52 barriers with HSE06's edges are a mean of 0.6 eV (28%) off, counting three that we couldn't calculate as wholly wrong, and their changes between electrodes 0.47 eV (94%), with 71% of signs right. In GaN the Fermi level always came out too near the valence band, by up to 1.2 eV. In our own tests, HSE06 in the whole stack differed from its edges alone by a mean of 0.15 eV, and by up to 0.7 (25%). An electrode twice as thick moved two stacks' barriers by up to 0.07 eV (3%), and Quantum ESPRESSO matched VASP's PBEsol barriers to a mean of 0.01 eV (under 1%). The barriers' changes on switching also miss our mark. Eight are a mean of 0.7 eV (130%) from measured ones, which is worse than guessing no change. SrRuO₃'s screening length on BaTiO₃ is 2.1 and 3.4 times two measured ones. An electrode twice as thick moved two stacks' changes by 0.05 eV (14 and 10%). The four built-in voltages that we checked against measurements were a mean of 1.3 V (about 190%) off, and two had the wrong sign. These energies have no measured values to be checked against. Faces of nearly the same energy can have very different barriers, and the search can miss a lower one. Between HfO₂, Hf₀.₅Zr₀.₅O₂ and ZrO₂ on one electrode, beyond the usual shift between those films, 30% of the barriers differed by over 0.25 eV (14% of their mean), and the worst by 2.5 eV, which can reverse the change on switching. So such a difference may come from the face that was found, and not from the film or electrode.", "numerical_checks": {"polarised_upwards": "The relaxation took 11 DFT points, and left a largest force of 0.020 eV/Å. A single point with spin ended with no moment over 0.05 µB. A finer k-mesh moves PBEsol's barriers by up to 0.032 eV (1.1% of its gap), and the voltage across the film from 0.544 to 0.572 V (by 5%).", "polarised_downwards": "The relaxation took 9 DFT points, and left a largest force of 0.021 eV/Å. A single point with spin ended with no moment over 0.05 µB. A finer k-mesh moves PBEsol's barriers by up to 0.015 eV (0.5% of its gap), and the voltage across the film from 0.482 to 0.493 V (by 2%)."}, "the_film's_bulk": {"lattice": "stress-free", "atoms_in_its_cell": 12, "that_cell's_r²SCAN+rVV10_edges_A": [5.636, 5.657, 4.96], "angles_deg": [90.0, 90.0, 119.9], "gaps_eV": {"r²SCAN+rVV10": 3.28, "PBEsol": 2.8, "LDA": 2.75, "RPBE": 2.94, "TASK": 3.93, "HSE06": 4.2}, "the_polar_phase's_r²SCAN+rVV10_polarisation_across_the_film_uC_per_cm2": 106.3, "its_PBEsol_optical_permittivity": 5.7}, "the_electrodes": {"crystal": "bcc Mo", "face": "Mo(110)", "r²SCAN+rVV10_bulk_a_b_c_A": [3.14, 3.14, 3.14], "principal_strains_to_fit_the_film_percent": [3.6, -4.3], "atomic_planes": 5, "atoms_in_its_first_plane": {"Mo": 12}}, "on_switching": {"about": "Each polarity has its own lowest interfaces, so these include any change in their bonding or registry, which a real electrode may not follow. The effective screening length is ε₀ times the barrier's change over the displacement field's, and is negative where that bonding outweighs the imperfect screening.", "the_bottom_electrode": {"electron_barrier_with_the_polarisation_pointing_away_less_towards_it_eV": {"r²SCAN+rVV10": -0.3, "PBEsol": -0.26, "LDA": -0.24, "RPBE": -0.27, "TASK": -0.34, "the_methods_agree_in_sign": "yes", "PBEsol_on_a_finer_k-mesh": -0.24}, "r²SCAN+rVV10_effective_screening_length_A": -0.013}, "the_top_electrode": {"electron_barrier_with_the_polarisation_pointing_away_less_towards_it_eV": {"r²SCAN+rVV10": 0.28, "PBEsol": 0.2, "LDA": 0.22, "RPBE": 0.22, "TASK": 0.39, "the_methods_agree_in_sign": "yes", "PBEsol_on_a_finer_k-mesh": 0.16}, "r²SCAN+rVV10_effective_screening_length_A": 0.012}, "built-in_voltage_as_the_top's_electron_barrier_less_the_bottom's_interpolated_to_no_displacement_field_V": {"r²SCAN+rVV10": 0.56, "PBEsol": 0.51, "LDA": 0.51, "RPBE": 0.51, "TASK": 0.67, "the_methods_agree_in_sign": "yes"}, "mean_of_the_two_electron_barriers_upwards_less_downwards_eV": {"r²SCAN+rVV10": -0.29, "PBEsol": -0.23, "LDA": -0.23, "RPBE": -0.25, "TASK": -0.37, "the_methods_agree_in_sign": "yes"}, "energy_polarised_upwards_less_downwards_J_per_m2": {"r²SCAN+rVV10": -1.47, "PBEsol": -1.46, "LDA": -1.46, "RPBE": -1.53, "the_methods_agree_in_sign": "yes", "PBEsol_on_a_finer_k-mesh": -1.45}, "r²SCAN+rVV10_voltage_on_the_top_electrode_that_would_make_both_equally_stable_to_first_order_V": 0.69}, "what_the_change_does": {"about": "These are against the same capacitor with no change. The changed face was searched afresh, so they include any change in its reconstruction or registry, which can outweigh a small change's own effect.", "without_the_change": "It stays polar, with 103% of the bulk's polarisation across its middle.", "polarised_upwards": {"outcome": "It stays polar, with 103% of the bulk's polarisation across its middle.", "shift_of_the_top's_electron_barrier_eV": {"r²SCAN+rVV10": 0.18, "PBEsol": 0.18, "LDA": 0.18, "RPBE": 0.17, "TASK": 0.22, "the_methods_agree_in_sign": "yes"}}, "polarised_downwards": {"outcome": "It stays polar, with 97% of the bulk's polarisation across its middle.", "shift_of_the_top's_electron_barrier_eV": {"r²SCAN+rVV10": 0.83, "PBEsol": 0.72, "LDA": 0.72, "RPBE": 0.74, "TASK": 1.01, "the_methods_agree_in_sign": "yes"}}}, "polarised_upwards": {"outcome": "It stays polar, with 103% of the bulk's polarisation across its middle.", "between_the_outermost_cation_planes_A": 17.46, "barriers_at_the_bottom_and_top_eV": {"HSE06's edges on r²SCAN+rVV10's line-up": {"for_electrons": [1.37, 1.95], "for_holes": [2.9, 2.32]}, "r²SCAN+rVV10": {"for_electrons": [1.03, 1.61], "for_holes": [2.32, 1.75]}, "PBEsol": {"for_electrons": [0.8, 1.35], "for_holes": [2.07, 1.53]}, "LDA": {"for_electrons": [0.77, 1.29], "for_holes": [2.05, 1.53]}, "RPBE": {"for_electrons": [0.9, 1.44], "for_holes": [2.12, 1.58]}, "TASK": {"for_electrons": [1.36, 2.0], "for_holes": [2.64, 2.0]}, "PBEsol_on_a_finer_k-mesh": {"for_electrons": [0.81, 1.38], "for_holes": [2.06, 1.49]}}, "upward_field_in_the_film_MV_per_cm": {"r²SCAN+rVV10": 3.3, "PBEsol": 3.1, "LDA": 3.0, "RPBE": 3.1, "TASK": 3.7}, "r²SCAN+rVV10_in_the_middle": {"upward_polarisation_of_its_structure_at_no_field_uC_per_cm2": 109.8, "upward_displacement_field_uC_per_cm2": 111.5, "strain_across_the_film_percent": 0.5}, "r²SCAN+rVV10_cation_planes_from_the_bottom": {"height_A": [0.0, 2.48, 4.97, 7.47, 9.96, 12.45, 14.93, 17.46], "cations'_offset_above_their_layer's_anions_A": [0.55, 0.52, 0.52, 0.53, 0.52, 0.52, 0.52, 0.57], "that_offset_in_the_bulk_A": [0.5, 0.5, 0.5, 0.5, 0.5, 0.5, 0.5, 0.5], "states_at_the_Fermi_level_per_eV_and_cation": [0.042, 0.0043, 0.00057, 8.8e-05, 0.00027, 0.0012, 0.009, 0.041], "cations'_mean_Bader_charge_e": [2.18, 2.23, 2.23, 2.22, 2.22, 2.22, 2.22, 2.17]}, "r²SCAN+rVV10_interfaces": {"bottom": {"outermost_cations_to_the_electrode's_first_plane_A": 2.55, "that_plane's_buckling_A": 0.28, "outermost_non-metals'_heights_beyond_those_cations_A": {"N": [0.19, 0.23, 0.37, 0.46, 0.66, 0.66, 0.69, 0.82, 0.87]}, "contacts_from_the_film_to_the_electrode": [{"pair": "N–Mo", "per_nm2": 19.3, "shortest_and_mean_A": [2.07, 2.33]}, {"pair": "Al–Mo", "per_nm2": 14.5, "shortest_and_mean_A": [2.66, 2.95]}, {"pair": "Sc–Mo", "per_nm2": 14.5, "shortest_and_mean_A": [2.75, 3.24]}], "Bader_charge_of_the_electrode's_nearer_half_e_per_nm2": 3.64, "outermost_non-metals'_mean_Bader_charges_e": {"N": -2.01}, "search": "PET-MAD relaxed 192 structures, and DFT tried 4. In J/m² over the chosen one they had 0.00, 0.31, 0.23, 0.30 in r²SCAN+rVV10, roughly, and 0.00, 0.25, 0.29, 0.30 on PET-MAD."}, "top": {"outermost_cations_to_the_electrode's_first_plane_A": 2.43, "that_plane's_buckling_A": 0.39, "outermost_non-metals'_heights_beyond_those_cations_A": {"N": [-0.63, -0.63, -0.62, -0.61, -0.58, -0.57, -0.52, -0.48, -0.48]}, "contacts_from_the_film_to_the_electrode": [{"pair": "Al–Pt", "per_nm2": 10.9, "shortest_and_mean_A": [2.52, 2.69]}, {"pair": "Sc–Pt", "per_nm2": 10.9, "shortest_and_mean_A": [2.7, 2.98]}], "Bader_charge_of_the_electrode's_nearer_half_e_per_nm2": -5.31, "outermost_non-metals'_mean_Bader_charges_e": {"N": -2.18}, "search": "Of 192 structures relaxed on PET-MAD, no other was distinct and low enough to try in DFT."}}, "r²SCAN+rVV10_structure": {"formula": "Sc24N72Al48Pt12Mo48", "cell_A": [[5.636, 0.0, 0.0], [-2.818, 14.715, 0.0], [-0.176, -3.119, 31.342]], "only_these_atoms_are_printed": "those from 0.7 Å inside the outermost cations' planes to 3.7 Å outside", "atoms_x_y_z_A": "Mo -0.37 10.28 -2.72; Mo 1.99 7.57 -2.66; Mo 4.61 0.37 -2.64; Mo 4.03 5.16 -2.61; Mo 0.88 12.51 -2.58; Mo 0.22 2.63 -2.53; Mo -0.94 7.81 -2.52; Mo 0.94 5.26 -2.50; Mo 1.87 0.10 -2.50; Mo 2.87 2.78 -2.49; Mo -2.13 12.51 -2.46; Mo 2.47 9.89 -2.44; N -0.74 11.58 -0.87; N 4.58 1.82 -0.82; N 2.06 12.90 -0.69; N 1.72 2.98 -0.66; N 1.87 6.61 -0.66; N -0.86 7.95 -0.46; N -0.73 4.89 -0.37; N 2.30 9.79 -0.23; N -0.67 14.64 -0.19; Sc 0.19 9.72 -0.09; Sc 0.09 0.04 -0.06; Sc 2.81 4.81 -0.04; Al 0.24 13.02 0.00; Al 2.87 1.61 0.02; Al 3.10 11.45 0.02; Al 2.99 8.05 0.03; Al 0.00 3.22 0.06; Al 0.13 6.50 0.07; N 0.25 3.05 16.83; N 0.24 6.65 16.83; N 3.07 1.70 16.84; N 3.06 8.00 16.85; N 3.06 11.52 16.88; N 0.24 12.89 16.89; N 2.81 4.83 16.94; N 0.01 9.76 16.98; N 2.82 14.63 16.99; Sc -0.74 4.86 17.35; Al 2.03 6.52 17.41; Al 4.86 1.59 17.43; Al 2.03 3.16 17.45; Al -0.79 8.11 17.48; Sc -0.75 14.67 17.50; Al -0.78 11.42 17.51; Sc 2.08 9.77 17.51; Al 2.02 12.97 17.53; Pt 3.07 4.50 19.65; Pt 0.31 4.48 19.81; Pt -0.96 6.86 19.83; Pt 1.49 2.08 19.83; Pt -2.67 14.36 19.86; Pt 4.33 2.11 19.87; Pt 0.34 9.28 19.90; Pt 1.86 6.87 19.90; Pt 1.62 11.87 19.95; Pt 3.17 9.32 19.99; Pt -1.15 11.80 20.02; Pt 0.15 14.39 20.04"}}, "polarised_downwards": {"outcome": "It stays polar, with 97% of the bulk's polarisation across its middle.", "between_the_outermost_cation_planes_A": 17.32, "barriers_at_the_bottom_and_top_eV": {"HSE06's edges on r²SCAN+rVV10's line-up": {"for_electrons": [1.68, 2.23], "for_holes": [2.39, 1.84]}, "r²SCAN+rVV10": {"for_electrons": [1.34, 1.89], "for_holes": [1.82, 1.27]}, "PBEsol": {"for_electrons": [1.07, 1.55], "for_holes": [1.61, 1.12]}, "LDA": {"for_electrons": [1.01, 1.51], "for_holes": [1.61, 1.11]}, "RPBE": {"for_electrons": [1.17, 1.66], "for_holes": [1.64, 1.16]}, "TASK": {"for_electrons": [1.71, 2.4], "for_holes": [2.09, 1.4]}, "PBEsol_on_a_finer_k-mesh": {"for_electrons": [1.05, 1.54], "for_holes": [1.62, 1.13]}}, "upward_field_in_the_film_MV_per_cm": {"r²SCAN+rVV10": 3.2, "PBEsol": 2.8, "LDA": 2.9, "RPBE": 2.8, "TASK": 4.0}, "r²SCAN+rVV10_in_the_middle": {"upward_polarisation_of_its_structure_at_no_field_uC_per_cm2": -102.8, "upward_displacement_field_uC_per_cm2": -101.2, "strain_across_the_film_percent": -0.3}, "r²SCAN+rVV10_cation_planes_from_the_bottom": {"height_A": [0.0, 2.5, 4.96, 7.44, 9.91, 12.38, 14.86, 17.32], "cations'_offset_above_their_layer's_anions_A": [-0.51, -0.48, -0.49, -0.49, -0.49, -0.48, -0.48, -0.45], "that_offset_in_the_bulk_A": [-0.5, -0.5, -0.5, -0.5, -0.5, -0.5, -0.5, -0.5], "states_at_the_Fermi_level_per_eV_and_cation": [0.05, 0.01, 0.0014, 0.00028, 0.00013, 0.00046, 0.0038, 0.016], "cations'_mean_Bader_charge_e": [2.05, 2.22, 2.23, 2.23, 2.23, 2.23, 2.23, 2.22]}, "r²SCAN+rVV10_interfaces": {"bottom": {"outermost_cations_to_the_electrode's_first_plane_A": 2.6, "that_plane's_buckling_A": 0.38, "outermost_non-metals'_heights_beyond_those_cations_A": {"N": [-0.61, -0.58, -0.57, -0.56, -0.55, -0.55, -0.49, -0.37, -0.36]}, "contacts_from_the_film_to_the_electrode": [{"pair": "Al–Mo", "per_nm2": 18.1, "shortest_and_mean_A": [2.77, 2.98]}, {"pair": "Sc–Mo", "per_nm2": 15.7, "shortest_and_mean_A": [2.78, 3.44]}], "Bader_charge_of_the_electrode's_nearer_half_e_per_nm2": -2.96, "outermost_non-metals'_mean_Bader_charges_e": {"N": -2.21}, "search": "PET-MAD relaxed 192 structures, and DFT tried 4. In J/m² over the chosen one they had 0.00, 0.04, 0.25, 0.27 in r²SCAN+rVV10, roughly, and 0.00, 0.20, 0.25, 0.26 on PET-MAD."}, "top": {"outermost_cations_to_the_electrode's_first_plane_A": 2.64, "that_plane's_buckling_A": 0.31, "outermost_non-metals'_heights_beyond_those_cations_A": {"N": [0.13, 0.21, 0.31, 0.51, 0.53, 0.55, 0.56, 0.59, 0.66]}, "contacts_from_the_film_to_the_electrode": [{"pair": "N–Pt", "per_nm2": 10.9, "shortest_and_mean_A": [2.13, 2.28]}, {"pair": "Al–Pt", "per_nm2": 8.4, "shortest_and_mean_A": [2.75, 2.96]}, {"pair": "Sc–Pt", "per_nm2": 10.9, "shortest_and_mean_A": [2.76, 3.15]}], "Bader_charge_of_the_electrode's_nearer_half_e_per_nm2": 1.06, "outermost_non-metals'_mean_Bader_charges_e": {"N": -1.89}, "search": "Of 192 structures relaxed on PET-MAD, no other was distinct and low enough to try in DFT."}}, "r²SCAN+rVV10_structure": {"formula": "Sc24N72Al48Mo48Pt12", "cell_A": [[5.636, 0.0, 0.0], [-2.818, 14.715, 0.0], [0.464, -4.188, 31.342]], "only_these_atoms_are_printed": "those from 0.7 Å inside the outermost cations' planes to 3.7 Å outside", "atoms_x_y_z_A": "Mo 3.56 9.93 -2.76; Mo 2.66 0.10 -2.71; Mo 1.70 5.00 -2.70; Mo 0.72 2.61 -2.66; Mo 3.54 2.52 -2.63; Mo 4.46 4.94 -2.62; Mo -1.05 12.34 -2.61; Mo 1.76 12.31 -2.59; Mo -0.23 7.36 -2.58; Mo 2.60 7.51 -2.54; Mo 5.53 0.11 -2.41; Mo 0.68 9.90 -2.39; Al -1.99 13.14 -0.07; Al 0.94 8.18 -0.05; Al 0.88 11.56 -0.04; Al 0.93 1.75 -0.04; Al 3.76 6.57 -0.03; Sc 3.68 9.92 0.02; Al 3.78 3.38 0.03; Sc 0.91 4.97 0.08; Sc 3.63 0.05 0.10; N 0.17 9.86 0.36; N 0.09 0.10 0.37; N 2.74 8.07 0.49; N -0.21 12.97 0.55; N 2.72 1.88 0.55; N -0.10 6.75 0.56; N 2.65 11.70 0.57; N 2.97 4.98 0.58; N -0.08 3.21 0.61; Al 2.76 1.74 17.27; Al 2.81 11.56 17.29; Al 2.84 8.19 17.29; Al -0.01 13.13 17.30; Al 0.00 6.63 17.33; Al -0.07 3.28 17.33; Sc -2.77 14.71 17.34; Sc 0.07 9.88 17.38; Sc 2.83 5.01 17.39; N 3.61 9.88 17.45; N 3.63 0.10 17.53; N 0.76 4.95 17.63; N 1.07 8.07 17.84; N 0.98 1.77 17.86; N 3.74 3.21 17.87; N -1.76 12.97 17.88; N 1.04 11.71 17.92; N 3.89 6.76 17.98; Pt 4.13 0.51 19.79; Pt 1.38 0.70 19.86; Pt 0.86 5.30 19.92; Pt 2.80 3.00 19.93; Pt 1.43 7.93 19.94; Pt -1.33 7.95 19.96; Pt 2.79 10.26 19.97; Pt 1.05 12.58 19.98; Pt -1.80 12.79 20.00; Pt 3.69 5.48 20.04; Pt -0.13 2.87 20.05; Pt -0.09 10.29 20.10"}}, "notes_on_the_results": {"doubts": ["With the film polarised upwards, the top electrode's plane 1, counted from the film, rearranged, with atoms 0.7 Å (rms) from its crystal's sites.", "With the film polarised downwards, the top electrode's plane 1, counted from the film, slid over the next by 0.6 Å, out of its crystal's stacking."]}, "run_times": ["r²SCAN+rVV10 relaxation of the film's bulk crystal in VASP (12 atoms): 1,844 s on 32 vCPUs (AMD EPYC).", "r²SCAN+rVV10, PBEsol, LDA, RPBE, TASK band edges of the film's bulk crystal in VASP (12 atoms): 82 s on 32 vCPUs (Intel Xeon).", "HSE06 band edges of the film's bulk crystal in VASP (12 atoms): 927 s on 32 vCPUs (AMD EPYC).", "r²SCAN+rVV10 Berry phases and PBEsol optical permittivity of the film's bulk crystal in VASP (12 atoms): 672 s on 32 vCPUs (AMD EPYC).", "r²SCAN+rVV10 relaxation of an electrode's bulk crystal in VASP (2 atoms): 164 s on 16 vCPUs (AMD EPYC).", "search for an interface's structure with the learned potential PET-MAD, 4 runs (132 atoms): 602 to 781 s each on 32 vCPUs (AMD EPYC, Intel Xeon).", "first relaxation of a capacitor with the learned potential PET-MAD, 10 runs (168 to 204 atoms): 15 to 27 s each on 8 vCPUs (AMD EPYC, Intel Xeon).", "r²SCAN+rVV10 relaxation of a capacitor in VASP, with steps from PET-MAD, 12 runs (168 to 204 atoms): 2,495 to 9,092 s each on 32 vCPUs (AMD EPYC, Intel Xeon).", "r²SCAN+rVV10 single point of a capacitor in VASP, with Bader charges by critic2, 3 runs (204 atoms): 1,691 to 2,140 s each on 32 vCPUs (AMD EPYC).", "PBEsol, LDA, RPBE single points of a capacitor in VASP, 3 runs (204 atoms): 2,003 to 2,570 s each on 32 vCPUs (AMD EPYC, Intel Xeon).", "PBEsol single point of a capacitor in VASP, 3 runs (204 atoms): 1,101 to 1,852 s each on 32 vCPUs (AMD EPYC, Intel Xeon).", "r²SCAN+rVV10 single point of a capacitor with spin in VASP, 3 runs (204 atoms): 2,960 to 4,225 s each on 32 vCPUs (AMD EPYC, Intel Xeon).", "TASK single point of a capacitor in VASP, 3 runs (204 atoms): 2,526 to 3,376 s each on 32 vCPUs (AMD EPYC).", "r²SCAN+rVV10 band edges and Berry phase of a crystal that repeats the film's middle in VASP, 3 runs (12 atoms): 91 to 150 s each on 32 vCPUs (AMD EPYC)."]}